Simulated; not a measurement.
{"material": "amorphous SiO₂/largely crystalline HfO₂ with an oxide layer of Zr, at 3.6×10¹⁴ cations/cm²", "family": "thinner and thicker dipole layers between amorphous silica and largely crystalline hafnia", "design": {"dopant": "Zr", "codopant": null, "share": 50, "cations": 4}, "added_cations_1e14_per_cm2": {"Zr": 3.63}, "method": "Learned potentials made this structure. NEP89 quenched the two films, and PET-MAD relaxed them, and then, with every mass set to 25 u, melted the middle of the stack at 5000 K, held it at 3200 K for 4.5 ps, cooled it to 1400 K in 9 ps and then to 100 K, and relaxed it. r²SCAN at 500 eV (PAW, Γ point, dipole correction) then relaxed it for up to 12 steps, towards 0.12 eV/Å. Atoms tagged 0 stayed where the potentials put them, and those tagged 2 moved as one body. The undoped stacks' and crystalline oxides' values were calculated beforehand in the DFT code, with the same PAW files. A threshold shift is the vacuum step of a blank, which is the same stack with a layer of HfO₂, less this stack's. The blank's layer has as many cations as this one. What HSE06 adds to the blank is taken from a blank with eight. No cell was tested for whether bonds still join the silica to the hafnia.", "check_against_measurements": "At this dose the method failed its check. With La, Al and Y, mean shifts from the blank were 0.165 V off, where predicting no shift gives 0.166, though the three came out in the measured order. From the stack with no layer, which wasn't the check's zero, they were 0.05 V off. The measured values were interpolated or scaled from other doses, and the other elements and quantities are unchecked at this one. No measured shift was compared for Zr.", "limits": "There is no silicon channel, gate metal or fixed charge, and the layer was put at the interface by hand. The potentials have no explicit long-range electrostatics. PET-MAD's energies favour large dipoles more than r²SCAN's do, so it probably exaggerates differences between layers. The slab's free faces can set its gap. The melt's height is fixed by an assumed volume for each oxide, which the added thickness mostly repeats.", "note": "This is one small glass. Its step scatters from glass to glass by 0.6 to 1.2 V, depending on the layer, so only the mean of many is a prediction. A state's shares are as the DFT code divides it among the atoms, and another division would give other shares.", "zero_of_the_shifts": "The blank only adds HfO₂ to HfO₂, which should shift nothing, yet its vacuum step lies 0.21 ± 0.05 V from that of the stack with no layer, for an unknown cause. So the zero of these shifts is unsure by about that much, and those from the blank were mostly more negative than the measured ones. This layer's mean shift is negative from the blank and positive from the stack with no layer, so the calculation doesn't show which way it moves a threshold.", "threshold_shift_of_all_cells_V": {"mean": -0.005, "standard_error": 0.066, "cells": 126, "mean_from_the_stack_with_no_layer": 0.207}, "r2SCAN": {"vacuum_step_hafnia_less_silica_eV": -2.323, "slab_gap_eV": 4.107, "highest_filled_state_shares": {"O": 0.96, "Si": 0.03, "Hf": 0.0, "Zr": 0.01}, "lowest_empty_state_shares": {"O": 0.42, "Si": 0.0, "Hf": 0.53, "Zr": 0.05}, "threshold_shift_V": 0.59, "largest_force_left_eV_per_angstrom": 0.091, "dopants": {"Zr": {"effective_coordination_number": 5.58, "oxygen_bond_angstrom": 2.082, "share_of_its_oxygens_on_Si": 0.48, "share_of_its_oxygens_on_Hf": 0.62}}, "Si_O_Si_bridges": 40, "oxygens_on_one_Si": 16, "O_O_bonds": 0}, "structure_from_the_learned_potentials": {"cell_angstrom": [10.5, 10.5, 28.0], "elements": "O O O O Si O O Si Si Si O O Si O O O O Si Si O O O O O Si Si O Si O O O O O Si Si Si O Si Si Si Si O O O O O O Si O O O O O O O O O O Si Si Si O O Si O O Si O O O Si O O O O O Hf O O Hf O O O O Hf O O O O O O O Hf O Hf O Hf O O Hf O O Hf Hf Hf Hf O Hf Hf O O Hf O O Hf O O O O O O Hf Hf O Hf O O O O O Hf Hf Hf O O Hf O Hf O O Hf O O O Zr Zr O O Zr O Zr O O O O O", "tags": "101101000001100010010001011001010111111110001101100101011110111010010001211112222122122111112211122211121112211212122121211121121212222212211222111111111111", "positions_angstrom": [[8.214, 4.094, 10.377], [8.428, 9.501, 7.598], [1.282, 2.519, 9.715], [7.773, 7.567, 14.01], [6.46, 1.243, 6.121], [10.479, 1.324, 14.716], [7.334, 5.438, 5.838], [0.918, 10.482, 6.635], [5.293, 10.36, 8.366], [8.407, 6.592, 6.297], [3.147, 2.494, 6.204], [5.046, 2.863, 14.484], [7.937, 9.063, 13.436], [2.041, 4.934, 6.174], [6.105, 4.55, 8.088], [6.341, 0.931, 7.714], [5.268, 0.069, 9.964], [0.314, 2.493, 8.448], [7.405, 8.448, 8.293], [2.131, 8.157, 10.198], [0.814, 1.424, 7.358], [8.409, 8.034, 5.466], [5.873, 8.886, 7.905], [4.982, 5.205, 10.285], [0.693, 5.272, 7.042], [4.884, 9.315, 13.565], [5.289, 1.592, 12.134], [3.574, 0.929, 6.25], [9.287, 2.164, 8.841], [5.072, 2.662, 9.763], [3.861, 0.274, 7.725], [3.701, 9.181, 12.436], [2.281, 0.068, 5.737], [1.026, 7.97, 8.927], [9.062, 5.072, 11.379], [5.822, 1.707, 13.641], [5.066, 0.361, 14.374], [8.851, 8.101, 10.746], [8.622, 2.516, 10.292], [5.08, 4.523, 14.431], [2.713, 7.962, 11.78], [7.872, 6.982, 7.789], [10.147, 10.115, 5.687], [5.003, 0.852, 5.451], [6.381, 9.355, 12.934], [10.129, 8.117, 9.743], [0.218, 3.897, 7.707], [5.758, 1.481, 10.595], [1.373, 9.711, 14.183], [9.927, 5.966, 6.271], [1.153, 6.205, 8.27], [5.269, 4.958, 12.884], [7.592, 0.254, 5.461], [3.769, 6.766, 11.75], [3.555, 4.084, 8.215], [7.36, 1.554, 10.52], [3.048, 4.138, 11.776], [7.401, 1.969, 13.744], [1.386, 0.767, 13.919], [6.264, 4.364, 6.456], [4.208, 5.241, 11.693], [8.888, 9.025, 12.088], [0.131, 4.809, 11.24], [4.898, 4.13, 9.128], [9.575, 2.338, 11.644], [6.743, 2.852, 6.006], [3.355, 4.049, 6.589], [1.476, 1.298, 12.429], [0.94, 9.397, 7.839], [4.732, 4.597, 5.901], [8.635, 9.6, 5.988], [7.564, 8.574, 9.886], [4.366, 9.46, 20.733], [0.603, 7.91, 18.697], [0.113, 5.673, 17.799], [6.331, 5.158, 15.196], [9.555, 4.072, 17.123], [7.134, 0.713, 22.493], [1.837, 9.458, 20.527], [0.594, 2.46, 22.115], [7.134, 7.716, 22.505], [5.302, 9.752, 17.376], [7.134, 4.208, 22.499], [4.691, 4.214, 22.542], [4.289, 0.834, 16.348], [4.691, 7.708, 22.544], [4.37, 2.462, 20.728], [8.433, 4.127, 18.855], [7.799, 0.588, 18.95], [5.91, 4.121, 18.353], [2.664, 4.329, 18.858], [0.32, 9.146, 16.516], [5.839, 2.46, 22.122], [9.613, 9.459, 20.736], [8.164, 5.819, 14.694], [8.552, 10.054, 14.558], [7.096, 2.425, 18.327], [4.692, 0.712, 22.544], [7.086, 5.968, 20.544], [5.838, 9.46, 22.125], [4.574, 8.351, 14.837], [3.194, 7.801, 18.788], [9.498, 0.275, 16.254], [0.589, 5.96, 22.118], [1.981, 2.404, 18.377], [1.65, 9.648, 18.283], [8.594, 4.712, 12.938], [3.251, 7.71, 21.013], [5.834, 5.961, 22.125], [0.94, 3.396, 16.819], [2.388, 7.003, 16.42], [8.498, 7.712, 21.026], [3.319, 2.486, 16.921], [7.084, 9.462, 20.54], [6.891, 5.76, 18.434], [4.368, 5.962, 20.725], [9.947, 4.214, 22.546], [0.884, 3.574, 13.742], [1.888, 7.713, 22.491], [5.936, 1.664, 16.986], [9.614, 5.964, 20.732], [1.916, 6.196, 18.409], [6.951, 9.294, 18.431], [3.006, 0.703, 18.908], [3.254, 4.211, 21.01], [5.788, 7.316, 17.848], [8.746, 2.128, 17.024], [1.841, 2.463, 20.527], [2.936, 9.719, 16.709], [1.888, 4.207, 22.484], [4.196, 8.08, 16.824], [3.256, 0.71, 21.01], [8.502, 4.212, 21.025], [9.948, 0.712, 22.544], [9.617, 2.464, 20.732], [0.593, 9.458, 22.117], [0.567, 0.831, 17.906], [8.505, 0.711, 21.022], [1.888, 0.708, 22.481], [8.202, 7.614, 18.928], [1.264, 7.881, 14.844], [1.838, 5.967, 20.531], [9.945, 7.708, 22.549], [7.09, 2.466, 20.538], [1.322, 3.185, 11.572], [9.638, 7.555, 17.329], [10.068, 6.92, 15.283], [8.594, 6.582, 11.188], [9.274, 2.749, 13.64], [9.127, 4.045, 15.219], [2.226, 3.397, 15.212], [8.333, 9.262, 17.027], [8.239, 5.887, 16.858], [2.614, 1.433, 14.796], [3.597, 4.847, 15.008], [1.634, 7.502, 12.916]]}, "structure_after_r2SCAN": {"cell_angstrom": [10.5, 10.5, 28.0], "elements": "O O O O Si O O Si Si Si O O Si O O O O Si Si O O O O O Si Si O Si O O O O O Si Si Si O Si Si Si Si O O O O O O Si O O O O O O O O O O Si Si Si O O Si O O Si O O O Si O O O O O Hf O O Hf O O O O Hf O O O O O O O Hf O Hf O Hf O O Hf O O Hf Hf Hf Hf O Hf Hf O O Hf O O Hf O O O O O O Hf Hf O Hf O O O O O Hf Hf Hf O O Hf O Hf O O Hf O O O Zr Zr O O Zr O Zr O O O O O", "tags": "101101000001100010010001011001010111111110001101100101011110111010010001211112222122122111112211122211121112211212122121211121121212222212211222111111111111", "positions_angstrom": [[8.107, 4.061, 10.273], [8.428, 9.501, 7.598], [1.289, 2.514, 9.704], [7.477, 7.483, 13.891], [6.46, 1.243, 6.121], [10.263, 1.204, 14.573], [7.334, 5.438, 5.838], [0.918, 10.482, 6.635], [5.293, 10.36, 8.366], [8.407, 6.592, 6.297], [3.147, 2.494, 6.204], [4.808, 2.786, 14.412], [7.74, 8.969, 13.316], [2.041, 4.934, 6.174], [6.105, 4.55, 8.088], [6.341, 0.931, 7.714], [5.225, 0.045, 9.959], [0.314, 2.493, 8.448], [7.405, 8.448, 8.293], [2.111, 8.12, 10.123], [0.814, 1.424, 7.358], [8.409, 8.034, 5.466], [5.873, 8.886, 7.905], [4.94, 5.2, 10.291], [0.693, 5.272, 7.042], [4.735, 9.261, 13.431], [5.164, 1.576, 12.082], [3.574, 0.929, 6.25], [9.287, 2.164, 8.841], [5.049, 2.657, 9.74], [3.861, 0.274, 7.725], [3.521, 9.19, 12.345], [2.281, 0.068, 5.737], [1.001, 7.951, 8.88], [8.944, 5.031, 11.285], [5.643, 1.646, 13.601], [4.892, 0.276, 14.273], [8.825, 8.059, 10.702], [8.54, 2.493, 10.232], [4.885, 4.442, 14.401], [2.616, 7.922, 11.699], [7.872, 6.982, 7.789], [10.147, 10.115, 5.687], [5.003, 0.852, 5.451], [6.217, 9.32, 12.767], [10.111, 8.081, 9.72], [0.218, 3.897, 7.707], [5.697, 1.462, 10.57], [1.121, 9.608, 14.004], [9.927, 5.966, 6.271], [1.153, 6.205, 8.27], [5.166, 4.914, 12.882], [7.592, 0.254, 5.461], [3.727, 6.773, 11.76], [3.555, 4.084, 8.215], [7.3, 1.518, 10.506], [2.949, 4.156, 11.769], [7.217, 1.915, 13.735], [1.177, 0.667, 13.777], [6.264, 4.364, 6.456], [4.129, 5.237, 11.675], [8.824, 8.926, 12.084], [0.018, 4.777, 11.177], [4.898, 4.13, 9.128], [9.485, 2.327, 11.584], [6.743, 2.852, 6.006], [3.355, 4.049, 6.589], [1.33, 1.257, 12.318], [0.94, 9.397, 7.839], [4.732, 4.597, 5.901], [8.635, 9.6, 5.988], [7.548, 8.596, 9.879], [4.002, 9.302, 20.538], [0.309, 7.748, 18.523], [-0.139, 5.54, 17.588], [6.124, 5.047, 15.205], [9.297, 3.946, 16.968], [6.771, 0.556, 22.298], [1.473, 9.3, 20.332], [0.231, 2.303, 21.92], [6.77, 7.558, 22.31], [4.988, 9.59, 17.243], [6.77, 4.051, 22.304], [4.327, 4.056, 22.347], [3.999, 0.67, 16.216], [4.327, 7.55, 22.349], [4.006, 2.305, 20.533], [8.129, 3.995, 18.672], [7.496, 0.441, 18.768], [5.622, 3.966, 18.151], [2.358, 4.177, 18.687], [0.051, 9.013, 16.343], [5.476, 2.303, 21.927], [9.249, 9.302, 20.541], [7.925, 5.732, 14.534], [8.302, 9.968, 14.445], [6.806, 2.277, 18.125], [4.329, 0.555, 22.349], [6.722, 5.811, 20.349], [5.474, 9.302, 21.93], [4.432, 8.265, 14.681], [2.886, 7.663, 18.6], [9.244, 0.164, 16.113], [0.225, 5.803, 21.923], [1.686, 2.239, 18.202], [1.365, 9.473, 18.081], [8.423, 4.642, 12.817], [2.888, 7.553, 20.818], [5.47, 5.804, 21.93], [0.677, 3.23, 16.665], [2.103, 6.871, 16.227], [8.135, 7.554, 20.832], [3.08, 2.346, 16.811], [6.72, 9.304, 20.345], [6.595, 5.606, 18.212], [4.005, 5.805, 20.53], [9.583, 4.057, 22.351], [0.708, 3.489, 13.688], [1.524, 7.556, 22.296], [5.678, 1.479, 16.794], [9.251, 5.806, 20.537], [1.639, 6.045, 18.214], [6.66, 9.143, 18.237], [2.705, 0.527, 18.715], [2.891, 4.054, 20.815], [5.5, 7.162, 17.644], [8.47, 2.01, 16.851], [1.477, 2.305, 20.332], [2.65, 9.542, 16.498], [1.524, 4.05, 22.289], [3.93, 7.92, 16.614], [2.892, 0.553, 20.815], [8.139, 4.055, 20.83], [9.584, 0.554, 22.35], [9.253, 2.307, 20.537], [0.229, 9.3, 21.922], [0.282, 0.678, 17.735], [8.141, 0.554, 20.827], [1.524, 0.551, 22.286], [7.888, 7.463, 18.74], [0.993, 7.78, 14.666], [1.474, 5.809, 20.336], [9.582, 7.551, 22.354], [6.726, 2.309, 20.343], [1.229, 3.183, 11.541], [9.355, 7.426, 17.153], [9.791, 6.815, 15.088], [8.5, 6.544, 11.101], [9.095, 2.661, 13.546], [8.911, 3.973, 15.082], [2.065, 3.294, 15.119], [8.075, 9.144, 16.875], [8.008, 5.774, 16.698], [2.398, 1.301, 14.692], [3.405, 4.786, 14.96], [1.499, 7.408, 12.777]]}, "run_times": ["melt and quench of 2 cells with the learned potential PET-MAD, 64 runs (156 atoms): 1,876 to 5,556 s each on 4 vCPUs (AMD EPYC, Intel Xeon).", "r²SCAN relaxation, 128 runs (156 atoms): 100 to 693 s each on 16 vCPUs (AMD EPYC, Intel Xeon).", "HSE06 single point, 4 runs (156 atoms): 367 to 879 s each on 16 vCPUs (AMD EPYC, Intel Xeon)."]}